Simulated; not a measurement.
{"formula": "Ba2Mg(BO3)2", "space_group": "R-3m", "property": "point defect", "of": {"defect": "Ba vacancy"}, "method": {"name": "r²SCAN supercell at one k-point, searched from several starting structures in PBEsol, corrected for its size, and set against HSE06's band edges", "program": "VASP 6.6.1, with our DFT code for the band edges and the permittivity, and pydefect 0.10.1 for the correction", "known_error": "This sort of defect wasn't checked systematically, but donors' levels deeper than 0.1 eV were 0.4 eV from measured ones on average, and anion vacancies' 0.6 eV, and localised holes were up to 0.8 eV too deep; formation energies were 0.5 eV off for Schottky and Frenkel pairs, nearly all in halides, and a like calculation of neutral oxygen vacancies was 0.8 eV off."}, "notes": ["Charges from +2 to −2 were calculated, in a supercell of 66 atoms whose images lie 9.9 Å apart. There, at one mean-value k-point, away from Γ, VASP relaxed 26 defect structures with PBEsol, and then, with r²SCAN, the best at each charge that the defect held. A relaxation stops, often at its first step in the second functional, once it is predicted to gain under 4 meV more in the first or 8 meV in the second, and that gain is counted. One that runs out of steps may have up to 50 meV left. The size correction (after Kumagai and Oba) uses a static permittivity of 10.7 to 12.5 by axis.", "At a charge of 0 or above, the vacancy's holes can bond the anions around it in many ways. So further starting structures brought those anions together, or moved one towards the empty site. The most promising new structures, if any, were also relaxed in r²SCAN, and count where it finds them clearly lower. A still lower one isn't ruled out.", "The remaining notes are on the crystal's structure and ground state.", "The gap in r²SCAN is typically 20 to 30% too narrow, by our tests."], "caution": "Some of these results are doubtful; see the notes after them.", "values": {"host_band_gap_eV": 6.61, "stable_charges": [0, -1, -2], "further_charges_may_be_stable": true, "transition_levels": [{"charges": "0/-1", "above_valence_band_eV": null, "below_conduction_band_eV": null}, {"charges": "-1/-2", "above_valence_band_eV": 1.49, "below_conduction_band_eV": 5.12, "kind": "hole localised at the defect"}], "formation_energy_with_fermi_level_at_valence_band_top_eV": {"0": null, "-1": 3.63, "-2": 5.11}, "formation_energy_with_fermi_level_in_mid_gap_eV": -1.5, "growth_for_these_energies": {"favours_the_defect": "most", "chemical_potentials_from_elements_at_0_K_eV": {"Ba": -5.68}, "in_equilibrium_with": ["O₂ gas at 1000 K and 1 bar", "solid BaMgB₂O₅ (structure by analogy)"]}, "opposite_growth": {"chemical_potentials_from_elements_at_0_K_eV": {"Ba": -1.29}, "in_equilibrium_with": ["solid MgO from the Materials Project", "solid Ba₃(BO₃)₂ from our own calculations", "solid BaB₆ from the Materials Project"], "adds_to_formation_energy_eV": 4.39}, "unpaired_electrons": {"-1": 1, "-2": 0}, "capture_of_a_carrier": {"charge_before": -1, "captures": "electron", "zero_phonon_line_eV": 5.12, "relaxation_energy_eV": 1.12, "mean_phonon_energy_meV": 80, "huang_rhys_factor": 14.0, "classical_barrier_to_nonradiative_capture_eV": 3.56, "emission_peak_if_radiative_eV": 4.0, "emission_width_at_300_K_eV": 0.74}}, "structure": {"cell": {"a": 5.352, "c": 16.563}, "sites": [["Ba", "6c", 0, 0, 0.2238], ["Mg", "3a", 0, 0, 0], ["B", "6c", 0, 0, 0.4101], ["O", "18h", 0.1495, 0.8505, 0.5908]], "relaxed_in": "r²SCAN", "starting_structure": "a measured one from the Crystallography Open Database"}, "ground_state": {"method": "r²SCAN", "program": "our DFT code", "energy_above_hull_meV_per_atom": 0, "magnetic_order": "none"}, "notes_on_the_results": {"notes": ["Aligned by the mean electrostatic potential, HSE06's valence-band top lies 0.86 eV below r²SCAN's, and its conduction-band bottom 0.24 eV above r²SCAN's, whose gap is 5.50 eV with the supercell's settings. Unless it is said below, a deep level stays put while those edges move, so its depth changes by that edge's shift.", "The level (0/−1) isn't given: a further hole may well be held like the one before it, but this method can't show how deeply. At the level (−1/−2) the hole is localised on a single O (one with 1 B, 3 Ba and 1 Mg neighbours). Its energy is taken from the orbital that it empties, in the distorted cell with that orbital filled, since r²SCAN would spread it out, and moves with the valence-band top from r²SCAN to HSE06. It isn't known whether the defect can turn positive.", "At a charge of −2, its 9 nearest O (at first 2.74 to 2.98 Å away) move by up to 0.3 Å outwards, and its 4 nearest B (at first 3.08 to 3.14 Å away) move by under 0.05 Å on average. At a charge of −1 the defect has the localised hole. 64% of its orbital is on one O, with 29% in all on two more O nearby. The first O's bond to B, of 1.38 Å, lengthens by 0.01 Å, its bond to Mg, of 2.07 Å, lengthens by 0.15 Å, and its 3 bonds to Ba, of 2.71 to 3.35 Å, lengthen by between 0.05 and 0.21 Å.", "At a charge of −1 the defect can capture an electron from the conduction-band bottom, which frees 5.12 eV. The atoms then move, by 2.9 amu^½ Å in mass-weighted distance, and give 1.12 eV to phonons, so the emission peaks at 4.00 eV. Of that relaxation, 0.45 eV is the correction for the cell's size, mostly for the ions' polarisation beyond it. The motion and its forces are only those within the cell. By the forces that set off that motion, the phonons' mean energy is 80 meV, and so the Huang–Rhys factor is 14. That makes the band 0.71 eV wide at half its height in the cold, and 0.74 eV at 300 K. The two states' parabolas cross 3.6 eV up, which is the classical barrier to capture without light. Any error in HSE06's gap passes into these energies. Stiff modes rule the phonons' mean energy, so the Huang–Rhys factor is a lower bound. The electron is taken from its band's edge, though by this method it first traps itself in this crystal, by 0.84 eV, which would lower the zero-phonon line by as much. In our tests in GaN, this method's emission peaks were 0.15 to 0.9 eV too low.", "These further numbers aren't settled. By r²SCAN's own states, at +2, +1, 0, −1 and −2, without the trapped one, (0/−1) lies 0.30 eV above the valence-band top. A carrier in a wide orbital is counted from its band edge there, and moves with it from r²SCAN to HSE06. The energy of so spread a hole depends on the cell. At its one k-point, the perfect crystal's highest filled level lies 0.23 eV below the valence-band top.", "By this method a hole also traps itself in the perfect crystal, by 0.44 eV, so no more than the rest of its depth binds it to the defect.", "These numbers aren't settled, and are only for information. With the Fermi level at the valence-band top, the formation energy came out at 3.49 eV or less at a charge of 0. A bound isn't a run's energy, but that of the next charge with a weakly bound carrier added.", "O₂ is taken as no richer than at 1000 K and 1 bar, and all else is at 0 K. With the Fermi level less than 4.05 eV below the conduction-band bottom its energy is below zero, so it would form until it had pushed the Fermi level back.", "HSE06 often makes so wide a gap too narrow, by a few tenths of an eV or, in the widest, by over 2 eV, so levels may lie further from one edge or both than is given, and one just inside the true gap may be missed. The edges' error also passes into the formation energies of charged states, and of those with a shallow or localised carrier."]}, "run_times": {"this_property": ["Our DFT code, r²SCAN single point (11 atoms, 108 k-points): 3 s on 4 vCPUs (AMD EPYC 9R45).", "Our DFT code, HSE06 single point with band energies (11 atoms, 50 k-points, bands at 1 k-point): 16 s on 16 vCPUs (AMD EPYC).", "Our DFT code, r²SCAN single point with band energies (11 atoms, 196 k-points, bands at 4 k-points): 7 s on 4 vCPUs (AMD EPYC).", "Our DFT code, r²SCAN DFPT Γ-point phonons, permittivity and Born charges with their ground state (11 atoms, 108 k-points, further k-points of its own for the field's response): 48 s on 4 vCPUs (Intel Xeon 6975P-C).", "pydefect, finite-size charge corrections, 33 runs: 2 to 5 s each on 4 vCPUs (AMD EPYC), summing to 85 s.", "Its runs, timed or not, include those on the perfect crystal, and any on an element, but not those behind its hull of competing phases."]}}